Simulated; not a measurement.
{"formula": "K3Mg2NiF9", "space_group": "P-3m1", "property": "effective masses", "method": {"name": "r²SCAN+U without spin–orbit coupling or phonons, as the bare bands' conductivity masses, averaged over each edge's carriers at 300 K", "program": "The DFT code and BoltzTraP2 26.3.1"}, "notes": ["A carrier's mass is the harmonic mean over directions.", "The distance to the next band is the least at one k-point, among the states within 0.1 eV of the edge.", "The masses are averaged over magnetic domains.", "The moments are held in their order, which a real crystal may have lost at 300 K. Another order, even of nearly the same energy, can halve or double a heavy mass.", "Values are capped at 50 mₑ. A heavier mass is only rough, and the interpolation's noise can make it far too light.", "These masses can depend strongly on the U, and with the same U two codes differed by a quarter in one of our tests. Real carriers in such a crystal may hop as small polarons, which are left out.", "The remaining notes are on the crystal's structure and ground state.", "In our tests on five chlorides and bromides, the gap in r²SCAN with a U was up to 1.5 eV too narrow. We have tested no fluoride, whose gap may be several eV too narrow.", "r²SCAN+U can choose the wrong magnetic order, or give one to a crystal that really has none."], "caution": "Some of these results are doubtful; see the notes after them.", "structure": {"cell": {"a": 5.643, "c": 6.913}, "sites": [["K", "1a", 0, 0, 0], ["K", "2d", "1/3", "2/3", 0.3365], ["Mg", "2d", "1/3", "2/3", 0.8361], ["Ni", "1b", 0, 0, 0.5], ["F", "3e", 0.5, 0, 0], ["F", "6i", 0.1679, 0.8321, 0.6685]], "relaxed_in": "r²SCAN+U (U = 2.4 eV on Ni)", "starting_structure": "a calculated one from the Alexandria database"}, "values": {"electron_mass_mₑ": 27, "electron_masses_by_direction_mₑ": {"in the ab plane": 18, "along c": "over 50"}, "electron_density_of_states_mass_mₑ": 21, "effective_density_of_conduction_states_at_300_K_per_cm3": 2.3e+21, "distance_to_the_next_conduction_band_of_its_spin_eV": 0.0, "hole_mass_mₑ": 27, "hole_masses_by_direction_mₑ": {"in the ab plane": 19, "along c": "over 50"}, "hole_density_of_states_mass_mₑ": 22, "effective_density_of_valence_states_at_300_K_per_cm3": 2.6e+21, "distance_to_the_next_valence_band_of_its_spin_eV": 0.0}, "ground_state": {"method": "r²SCAN+U", "program": "dft", "energy_above_hull_meV_per_atom": 2, "magnetic_order": "antiferromagnetic", "kind_of_order_is_decided_in_this_method": false}, "notes_on_the_results": {"notes": ["Electrons: 18.0 mₑ in the ab plane and 940 along c, with a harmonic mean of 26.8. Their density-of-states mass, with all bands and valleys, is 20.5 mₑ. At the edge's own wavevector, the next band of its spin lies 0.08 eV higher. Among the states within 0.1 eV of the edge, that vertical distance falls to zero.", "Holes: 18.6 mₑ in the ab plane and 410 along c, with a harmonic mean of 27.3. Their density-of-states mass, with all bands and valleys, is 22.3 mₑ. At the edge's own wavevector, the next band of its spin lies 0.05 eV lower. Among the states within 0.1 eV of the edge, that vertical distance falls to zero.", "The magnetic cell is twice as large as the crystal's primitive cell. That folds the bands, so the next band can be the same one, brought from another wavevector.", "The interpolation failed our checks on a uniform k-mesh of 135 points, so these masses are from one of 432, with any finer points near the band edges.", "The remaining notes are on the crystal's structure and ground state.", "The magnetic order is undecided, since the lowest states are too close to rank with confidence.", "The gap depends on the order: in r²SCAN+U and on the same k-points, another state, with a net moment of 2.0 μB per formula unit, has a gap that is 0.06 eV narrower."], "on_the_method": {"known_error": "We have no test on magnets or on bands as narrow as its electrons' and holes', whose masses depend strongly on the functional and the U, and whose real carriers often hop as small polarons."}}, "run_times": {"this_property": ["r²SCAN+U single point with band energies, 12 runs (30 atoms, 144 k-points, spin-polarised): from 23 s (bands at 1 k-point) to 7.2 min (bands at 320 k-points) on 16 vCPUs, summing to 20 min.", "BoltzTraP2, band interpolation and Boltzmann transport, 2 runs (30 atoms, 14 bands): 6 s (235 irreducible k-points) and 16 s (786 irreducible k-points) on 4 vCPUs (AMD EPYC).", "Together these used 5.4 vCPU-hours."]}}